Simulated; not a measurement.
{"formula": "Cs4OsO4", "space_group": "I4/m", "property": "relaxed structure and formation energy", "method": {"name": "r²SCAN", "program": "dft", "known_error": "On oxides and halides in our tests, it missed measured formation enthalpies by 0.07 eV per atom and volumes by 1% on average. Its competing phases and elements may have used any of our builds. Put on one zero, their energies agreed within 0.13 meV per atom in nine of ten, but about one magnetic run in fifty ended in another state."}, "notes": ["A learned potential took the relaxation's first steps, and DFT finished it. No distortion of lower symmetry was looked for, except any that an order of spins or orbitals brings, so the crystal may be unstable against one.", "The values with spin–orbit coupling rest on a further run, with no atom moved and the spins started along c. All the others leave it out.", "The hull is built from a list of measured and predicted phases of these elements, in the same method. Most of those were relaxed by a learned potential and then loosely by DFT, which in a few left the potential's cell as it was.", "In our tests the cohesive energies of 22 transition metals missed by 0.4 eV per atom on average, and a compound carries its elements' errors in proportion.", "The formation energy is relative to bcc Cs, hcp Os and O₂ molecules.", "Our list of phases has no other structure of this formula, so none was compared.", "Its gap is called direct or indirect in the zone of the magnetic cell, which is twice as large as the crystal's primitive cell and folds its bands.", "With spin–orbit coupling a gap in r²SCAN is usually too narrow, so it needn't be nearer the real one than the gap without.", "The magnetic orders were compared without spin–orbit coupling, which is strong on Os, and can change which is lowest.", "r²SCAN can choose the wrong magnetic order, or give one to a crystal that really has none."], "caution": "Some of these results are doubtful; see the notes after them.", "structure": {"cell": {"a": 8.636, "c": 5.962}, "sites": [["Cs", "8h", 0.2047, 0.3941, 0], ["Os", "2a", 0, 0, 0], ["O", "8h", 0.0659, 0.7901, 0]], "relaxed_in": "r²SCAN", "before_relaxation": {"source": "a calculated one from the Open Quantum Materials Database", "space_group": "I4/m", "cell": {"a": 8.634, "c": 5.923}, "sites": [["Cs", "8h", 0.2069, 0.3918, 0], ["Os", "2a", 0, 0, 0], ["O", "8h", 0.0648, 0.7875, 0]]}}, "values": {"formation_energy_eV_per_atom": -1.412, "energy_above_hull_meV_per_atom": 0, "cohesive_energy_eV_per_atom": 3.88, "band_gap_eV": 1.04, "gap_is_direct": false, "least_direct_gap_eV": 1.06, "density_g_per_cm3": 5.87, "volume_Å3_per_atom": 24.7, "magnetic_order": "antiferromagnetic", "kind_of_order_is_decided_in_this_method": true, "net_moment_μB_per_formula_unit": 0.0, "formation_energy_with_spin_orbit_eV_per_atom": -1.409, "band_gap_with_spin_orbit_eV": 0.89, "dimensions_of_bonding": 3, "is_polar": false, "nearest_neighbours_Å": {"Os–O": 1.9, "Cs–O": 2.83}, "neighbours": {"Cs": "5 O (2 at 2.83, 2 at 3.09 and 1 at 3.62 Å)", "Os": "4 O at 1.90 Å [OsO₄ square]", "O": "1 Os at 1.90 Å and 5 Cs (2 at 2.83, 2 at 3.09 and 1 at 3.62 Å)"}, "shortest_distances_of_other_pairs_Å": {"Cs–Cs": 3.83, "Cs–Os": 3.84}, "lowest_mixture_of_other_formulas": [{"formula": "Cs3OsO4", "space_group": "I4/mmm", "share_of_atoms": 0.711, "formation_energy_eV_per_atom": -1.499, "structure_is_from": "Alexandria"}, {"formula": "Cs2O", "space_group": "R-3m", "share_of_atoms": 0.267, "formation_energy_eV_per_atom": -1.115, "structure_is_from": "the Materials Project"}, {"formula": "Os", "share_of_atoms": 0.022}], "energy_above_that_mixture_meV_per_atom": -48}, "notes_on_the_results": {"notes": ["The relaxed crystal is itself among the listed phases, one from OQMD.", "Without a U, the gap in r²SCAN of a compound with moments on an open d shell can be several times too narrow."]}, "run_times": {"relaxation_and_ground_state": ["The learned potential PET-MAD, first guess at the structure, which DFT may not use (9 atoms): 19 s on 4 vCPUs (AMD EPYC).", "r²SCAN single point, 8 runs: from 7 s (9 atoms, 48 k-points, light settings) to 28 s (9 atoms, 256 k-points, spin-polarised) on 4 vCPUs (Intel Xeon), summing to 1.9 min.", "r²SCAN single point, 2 runs (18 atoms, spin-polarised): 9 s (48 k-points, light settings) and 23 s (128 k-points) on 16 vCPUs (AMD EPYC).", "r²SCAN relaxation (9 atoms, 96 k-points, spin-polarised, 5 steps): 10 s on 16 vCPUs (AMD EPYC).", "r²SCAN single point with band energies, 3 runs (18 atoms, spin-polarised): from 8 s (18 k-points, bands at 14 k-points) to 35 s (128 k-points, bands at 107 k-points) on 16 vCPUs, summing to 75 s.", "r²SCAN+SOC single point with band energies, 2 runs (18 atoms, 18 k-points): 29 s (bands at 14 k-points) and 34 s (with a search for the band edges over many further k-points) on 16 vCPUs (AMD EPYC).", "Together these used 57 vCPU-minutes."]}}